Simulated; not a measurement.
{"formula": "Yb4O4Se3", "space_group": "C2/m", "property": "a calculation that gave no result", "of": {"calculation": "a calculation of field gradients", "settings": {"element": "O", "spin_orbit": false}}, "method": {"name": "a calculation of field gradients, for the crystal as relaxed in r²SCAN", "program": "dft"}, "notes": ["The remaining notes are on the crystal's structure and ground state.", "r²SCAN binds trivalent Yb too weakly, by about 0.6 eV for each Yb atom beyond its usual error, and divalent YbCl₂ by 0.4, in our tests against measurement. It also puts Yb's filled 4f levels too high, which narrows the gap of a compound of divalent Yb or closes it.", "r²SCAN can give a metal moments that are too large, or that the real one lacks, and can choose the wrong order."], "caution": "The crystal's structure or ground state is in some doubt; see the notes after the results.", "structure": {"cell": {"a": 12.769, "b": 3.795, "c": 8.087, "beta": 96.47}, "sites": [["Yb", "4i", 0.326, 0, 0.883], ["Yb", "4i", 0.3354, 0, 0.3965], ["O", "4i", 0.2526, 0, 0.6232], ["O", "4i", 0.265, 0, 0.1302], ["Se", "2a", 0, 0, 0], ["Se", "4i", 0.0104, 0, 0.3338]], "relaxed_in": "r²SCAN", "starting_structure": "a guess, made by putting other elements into another crystal's structure, and relaxing or resizing it with learned potentials"}, "ground_state": {"method": "r²SCAN", "program": "dft", "energy_above_hull_meV_per_atom": 0, "magnetic_order": "ferromagnetic", "kind_of_order_is_decided_in_this_method": false}, "notes_on_the_results": {"notes": ["It was stopped before it finished.", "The remaining notes are on the crystal's structure and ground state.", "The crystal's relaxation began in space group Amm2 with 11 atoms in the primitive cell, and didn't keep that symmetry.", "The magnetic order is undecided, since the lowest states are too close to rank with confidence.", "With an open 4f shell on Yb, the crystal may really have a gap: in our tests r²SCAN left none in NaYbS₂, to which HSE06 gave 2.2 eV."]}, "run_times": {"this_calculation": ["r²SCAN single point with electric field gradients, with its SCF unconverged, 4 runs (22 atoms, spin-polarised): from 33 min (252 k-points) to 5.0 h (504 k-points) on 16 vCPUs (Intel Xeon), summing to 9.3 h.", "r²SCAN single point with electric field gradients, out of memory (22 atoms, 504 k-points, spin-polarised): 3 s on 32 vCPUs (Intel Xeon).", "r²SCAN single point with electric field gradients (22 atoms, 252 k-points, spin-polarised): 76 min on 32 vCPUs (Intel Xeon).", "Together these used 189 vCPU-hours."]}}